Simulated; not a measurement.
{"formula": "TbNiSb", "space_group": "F-43m", "property": "Pockels effect", "method": {"name": "r²SCAN perturbation theory for χ⁽²⁾, the Raman tensors, the Born charges and the vibrations at Γ, in a clamped cell at 0 K and at low optical frequency", "program": "Our DFT code, with our own scripts for combining those by Veithen, Gonze and Ghosez's formula", "known_error": "In our tests on three crystals whose gaps in r²SCAN are under 1.5 eV, CdSe's r was 0.9 times the measured one, GaAs's 1.4 times, and CuCl's had the wrong sign."}, "notes": ["r is in Voigt's notation, with x, y and z along a, b and c. Symmetry gives the entries that aren't listed, and all change sign in the inverted crystal.", "Each largest value is over all polarisations of the light and directions of the field. The field's sense, which isn't given, is the one that makes r positive, and its parts' signs follow that.", "A field E changes the refractive index n by −n³rE/2.", "A direction in square brackets is a lattice vector's.", "The tests that give the known error had no compound of Tb.", "The values leave out spin–orbit coupling.", "The remaining notes are on the crystal's structure and ground state.", "Tb is calculated as trivalent, with its 4f electrons held in the core, so their moment and levels are left out. Its PAW file is pslibrary's, regenerated with an added f projector that was set by agreement with VASP.", "The ground state's values with spin–orbit coupling are our DFT code's without it, plus the changes that VASP finds in r²SCAN, since our DFT code can't add it with our PAW files that hold 4f electrons in the core."], "caution": "The crystal's structure or ground state is in some doubt; see the notes after the results.", "structure": {"cell": {"a": 6.333}, "sites": [["Tb", "4a", 0, 0, 0], ["Ni", "4c", 0.25, 0.25, 0.25], ["Sb", "4b", 0.5, 0.5, 0.5]], "relaxed_in": "r²SCAN", "starting_structure": "a measured one from the Crystallography Open Database"}, "values": {"largest_r_pm_per_V": 2.49, "largest_n3r_pm_per_V": 173, "largest_n3r_over_the_permittivity_along_the_field_pm_per_V": 8.71, "of_the_largest_r": {"light_polarised": "along [111]", "field": "along [111]", "electrons_part_pm_per_V": 3.32, "ions_part_pm_per_V": -0.84, "clamped_permittivity_along_the_field": 19.9, "vibrations_that_give_most": [{"frequency_cm-1": 172, "part_pm_per_V": -0.79, "kinetic_energy": "72% on Ni and 28% on Tb"}]}, "r_pm_per_V": {"r41": 2.15}, "electrons_parts_pm_per_V": {"r41": 2.88}, "ions_parts_pm_per_V": {"r41": -0.72}, "refractive_index": 4.116}, "ground_state": {"method": "r²SCAN", "program": "our DFT code", "energy_above_hull_meV_per_atom": 0, "magnetic_order_without_4f_moments": "none"}, "notes_on_the_results": {"notes": ["The electrons' response keeps r²SCAN's own gap, which is about 0.4 eV on its k-mesh, though a mesh can miss the band edges. The cell is clamped, as above its acoustic resonances, so the part that a piezoelectric strain adds is left out.", "The product n³r is largest for about the same light and field as r.", "The ratio of n³r to the clamped permittivity along the field is largest for about the same light and field as r.", "The remaining notes are on the crystal's structure and ground state.", "Learned potentials relaxed some other structures of this formula and put them higher, and DFT didn't calculate them, so one may still be lower.", "Without spin–orbit coupling, a narrow gap in r²SCAN of a compound of Sb, Te, Hg or Tl can be too wide as well as too narrow."]}, "run_times": {"this_property": ["Our DFT code, r²SCAN DFPT Raman tensors and χ⁽²⁾ with their ground state (3 atoms, 5×5×5 k-mesh, 8×8×8 non-uniform k-mesh for the field's response in a reduced basis): 1.7 min on 16 vCPUs (AMD EPYC).", "Our DFT code, r²SCAN DFPT Γ-point phonons, permittivity and Born charges with their ground state (3 atoms, 7×7×7 k-mesh, 10×10×10 non-uniform k-mesh for the field's response in a reduced basis): 3.6 min on 4 vCPUs (Intel Xeon).", "Together these used 42 vCPU-minutes."]}}